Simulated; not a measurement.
{"material": "amorphous Al₇₀Si₃₀ oxide", "nominal_atomic_percent": {"Al": 26.42, "O": 62.26, "Si": 11.32}, "how_its_cells_were_made": "The learned potential PET-MAD-S 1.6 cooled 6 melts of about 98 atoms (starting temperature 3600 to 4200 K) at 80 to 92 K/ps, with its pressure corrected to DFT's, to 45% of their starting temperature, and then to 300 K in a few ps. VASP, in r²SCAN+rVV10 without spin, then relaxed each glass's atoms and volume at 0 K. Springs kept the hot anions from pairing. So fast a quench leaves more disorder than a real glass has, and the composition may really crystallise or unmix.", "cell": "Number 3 of 6. One cell's values scatter about the glass's.", "atoms_in_the_cell": {"Al": 26, "O": 61, "Si": 11}, "structure": {"method": "A learned potential's quench, last relaxed in r²SCAN+rVV10 by our DFT code.", "cubic_cell_side_angstrom": 10.398, "positions_angstrom": {"Al": [[2.64, 4.75, 5.9], [6.0, 9.11, 5.65], [4.78, 4.15, 2.74], [0.62, 9.97, 7.0], [6.53, 4.14, 10.29], [9.75, 8.77, 2.08], [0.61, 1.18, 2.59], [4.82, 5.38, 7.87], [4.62, 9.23, 3.26], [5.22, 1.59, 1.71], [1.03, 6.24, 3.51], [3.81, 2.33, 7.23], [3.87, 8.64, 8.09], [8.32, 9.06, 10.07], [8.78, 2.22, 9.49], [3.13, 10.02, 5.94], [3.33, 0.72, 9.34], [8.25, 2.63, 4.92], [6.66, 1.41, 7.85], [3.02, 1.76, 4.04], [10.34, 4.78, 6.27], [7.99, 2.56, 1.97], [0.91, 2.77, 8.36], [1.5, 8.9, 3.87], [4.0, 6.28, 10.27], [7.54, 6.31, 6.17]], "O": [[6.93, 1.1, 2.2], [1.25, 4.2, 7.27], [8.3, 9.27, 2.9], [4.52, 2.33, 3.24], [6.49, 5.32, 7.19], [3.48, 6.39, 6.09], [4.99, 7.74, 4.2], [9.54, 1.93, 2.34], [0.06, 1.64, 9.54], [4.4, 9.57, 9.54], [4.2, 6.98, 8.55], [7.88, 5.9, 4.58], [7.87, 0.82, 8.99], [4.62, 7.57, 0.91], [9.03, 7.67, 0.73], [1.06, 5.19, 2.18], [0.25, 9.53, 8.64], [4.5, 8.98, 6.46], [9.65, 9.98, 0.52], [2.57, 2.13, 8.46], [2.53, 7.32, 3.71], [6.74, 9.17, 0.33], [1.09, 1.19, 4.32], [3.86, 5.05, 4.1], [8.63, 5.53, 2.12], [3.9, 1.85, 0.4], [7.39, 2.86, 6.43], [7.31, 8.03, 6.13], [1.54, 9.24, 5.63], [6.85, 10.28, 6.8], [6.01, 5.4, 2.74], [7.47, 5.65, 10.14], [5.98, 3.22, 1.37], [3.59, 1.32, 5.76], [6.05, 9.96, 4.1], [3.98, 4.06, 6.97], [4.97, 4.91, 9.63], [1.01, 5.57, 5.15], [8.16, 0.99, 4.54], [2.28, 6.18, 10.37], [9.9, 3.26, 5.31], [1.97, 0.16, 0.01], [9.43, 9.63, 6.36], [7.7, 3.55, 3.51], [10.14, 5.44, 10.32], [0.12, 7.7, 3.34], [8.82, 5.33, 6.93], [8.21, 3.19, 0.39], [3.21, 10.0, 3.97], [2.67, 9.94, 7.75], [0.79, 9.84, 2.53], [1.59, 3.59, 0.07], [8.14, 8.42, 8.47], [6.83, 3.27, 8.7], [0.68, 1.48, 6.86], [4.95, 1.39, 8.15], [2.16, 3.19, 5.06], [4.77, 10.06, 1.71], [2.12, 2.09, 2.29], [3.55, 4.25, 1.51], [9.27, 3.35, 8.19]], "Si": [[8.11, 9.22, 7.1], [1.2, 5.17, 0.58], [7.8, 4.03, 7.58], [0.47, 0.06, 9.9], [3.82, 6.63, 4.51], [7.51, 5.2, 3.21], [2.79, 2.93, 1.01], [5.2, 9.01, 0.47], [8.78, 6.05, 0.57], [0.83, 2.29, 5.46], [7.48, 0.11, 3.4]]}}, "density": {"method": "The volume that VASP's r²SCAN+rVV10 gave after the learned potential's quench.", "known_error": "It was 4% from the measured density (root mean square) in 45 oxide glasses and dense films.", "g_per_cm3": 2.93}, "thermal_conductivity": {"method": "Calculated by the harmonic theory of Allen and Feldman, in r²SCAN+rVV10 without spin, by our plane-wave PAW DFT code. That relaxed the cell's atoms again at its volume, to 0.003 eV/Å, and found its force constants by perturbation theory, at 500 eV and Γ. They were interpolated to 4×4×4 wavevectors, with the long-ranged forces of the Born charges. A mode's diffusivity sums its couplings to the others by the heat flux, and we gave that sum's delta function a Gaussian's standard deviation of 1.6 meV, which is four spacings of the lower half of the modes. The modes have Bose–Einstein statistics, and the structure is frozen at every temperature. Anharmonicity, the long free paths of sound waves, any electrons' heat and a film's interfaces are left out.", "known_error": "It usually reads low, and it failed its check on films. For about 55 bulk oxide glasses at room temperature, it gave a median 0.8 of the measured value, and 0.65 to 1.1 for eight in ten. About a quarter of those were measured as diffusivities, which we multiplied by our own heat capacities. For 19 oxide and nitride films the median was 0.8 too, but that range was 0.5 to 1.6, and it predicted the changes between one laboratory's films no better than assuming none. In–Zn and In–Ga–Zn oxides read 0.45 to 0.75, and no oxide of Hf or Zr could be checked. Other temperatures are nearly unchecked, and the cold values can be much lower still, as Si₃N₄'s was at 100 K.", "at_300_k_w_per_m_k": 1.23, "along_x_y_and_z_at_300_k_w_per_m_k": [1.29, 1.2, 1.21], "by_temperature_w_per_m_k": {"100 K": 0.501, "150 K": 0.769, "200 K": 0.972, "250 K": 1.12, "300 K": 1.23, "400 K": 1.38, "500 K": 1.46, "600 K": 1.52}}, "dielectric_response": {"method": "Perturbation theory in r²SCAN+rVV10 by our DFT code, on a shifted 2×2×2 mesh, with the ions' part from the harmonic modes at Γ. One soft mode can dominate that part in a cell.", "known_error": "These weren't themselves checked against measurements. In 356 oxide cells both constants were a median 2% above those of a method in VASP, whose static constant erred by about 25% against measured oxides. That one was 1.6 to 1.8 times too high for five of nine films with much La or Zr, and only 0.4 to 0.6 of the four highest measured constants, those of Nb₂O₅, SrTa₂O₆, LaLuO₃ and a bismuth borate.", "electronic_dielectric_constant": 2.64, "static_dielectric_constant": 8.65, "mean_born_charges_e": {"Al": 2.79, "O": -1.76, "Si": 3.15}}, "run_times": ["r²SCAN+rVV10 relaxation, perturbation theory with a field and Allen–Feldman sums in our DFT code (98 atoms): 338 s on 16 vCPUs (AMD EPYC)."]}